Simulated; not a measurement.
{"formula": "Tl2PuGeTe4", "space_group": "P2/m", "property": "magnetic ground state among collinear orders", "method": {"name": "r²SCAN+rVV10", "program": "dft", "known_error": "On compounds of Ce, Yb and the actinides in our tests, it told rightly whether a magnet has a net moment or is an antiferromagnet in 29 of 41, and gave moments to 30 of 43 that have no magnetic order."}, "notes": ["The moments are spins alone, and a site's is that within a sphere whose radius is about 0.4 of its atom's shortest bond.", "A label such as Te2 counts that element's sites, in the structure's order.", "The values with spin–orbit coupling rest on a further run, with no atom moved and the spins started along c. All the others leave it out. A small change in an actinide's spin doesn't show that the coupling matters little.", "A partly filled 5f shell has several states in r²SCAN, and a calculation can end in one that is up to 0.1 eV per atom above the lowest, with another gap and another ranking of the magnetic orders. In our tests, r²SCAN's volumes for metals with moments on plutonium ran from 6% too small to 10% too large.", "The moments on plutonium are the spins alone, without the orbital moment, which opposes the spin and is usually as large or larger. The real moments on plutonium, and their order, may be quite different, and in many such metals they vanish. With five 5f electrons plutonium's real moment is about 1 μB at most, and with six it is zero, so a larger spin here doesn't mean a larger real moment.", "The fillings of the 5f orbitals in these states weren't compared, so some of the difference between them may not be a coupling of the spins.", "DFT can miss strong correlation in the 5f bands of plutonium, so the real states at the Fermi level may be quite different.", "The ground state's two gaps alone don't show whether spin–orbit coupling has inverted the bands.", "r²SCAN+rVV10 can give a metal moments that are too large, or that the real one lacks, and can choose the wrong order."], "caution": "Some of these results are doubtful; see the notes after them.", "structure": {"cell": {"a": 7.675, "b": 4.416, "c": 8.165, "beta": 107.67}, "sites": [["Tl", "1a", 0, 0, 0], ["Tl", "1e", 0.5, 0.5, 0], ["Pu", "1f", 0, 0.5, 0.5], ["Ge", "1g", 0.5, 0, 0.5], ["Te", "2m", 0.2432, 0, 0.7139], ["Te", "2n", 0.2658, 0.5, 0.2909]], "relaxed_in": "r²SCAN+rVV10", "starting_structure": "a calculated one from the Alexandria database"}, "values": {"magnetic_order": "antiferromagnetic", "kind_of_order_is_decided_in_this_method": true, "net_moment_μB_per_formula_unit": 0.0, "site_moments_μB": {"Pu": [4.69, -4.69], "Te2": [0.1, -0.1]}, "with_spin_orbit": {"sizes_of_spin_moments_μB": {"Pu": 4.43}}, "without_it_on_the_same_k_points": {"sizes_of_spin_moments_μB": {"Pu": 4.69}}, "list_of_orders": [{"order": "spins opposed in all of the Pu–Pu pairs at 4.41 Å, half at 7.68 Å and none at 8.17 Å", "energy_meV_per_magnetic_atom": -42}, {"order": "spins opposed in all of the Pu–Pu pairs at 4.41 Å, none at 7.68 Å and half at 8.17 Å", "energy_meV_per_magnetic_atom": -39}, {"order": "the ground state's order (spins opposed in all of the Pu–Pu pairs at 4.41 Å, all at 7.68 Å and none at 8.17 Å)", "energy_meV_per_magnetic_atom": -30}, {"order": "spins opposed in all of the Pu–Pu pairs at 4.41 Å, none at 7.68 Å and all at 8.17 Å", "energy_meV_per_magnetic_atom": -27}, {"order": "parallel spins", "energy_meV_per_magnetic_atom": 0}]}, "ground_state": {"method": "r²SCAN+rVV10", "program": "dft", "energy_above_hull_meV_per_atom": 70}, "notes_on_the_results": {"notes": ["By their coarse meshes of k-points, the list's energies can be several meV off.", "Spins are opposed in all of the Pu–Pu pairs at 4.42 Å. The spins form alternating (110) layers, 3.8 Å apart.", "This is the lowest state found from 11 collinear starts. The list's distances and energies, per Pu, are from rougher runs with fewer k-points, on the structure relaxed from parallel spins. With the two compared states relaxed and with the full k-points, this state lies 48 meV per Pu below parallel spins. The order that is lowest in the list ends 7.6 meV per Pu above this one. The list leaves out further states, from −27 up.", "The ground state's bands, in r²SCAN+rVV10, touch or overlap only slightly, and that functional can close a real gap."]}}